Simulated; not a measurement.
{"formula": "MnRh2O6", "space_group": "P4_2/mnm", "property": "band gap", "method": {"name": "HSE06, without phonons or spin–orbit coupling", "program": "dft", "known_error": "In our tests HSE06 and r²SCAN disagreed on which magnets are half-metals, as on Co₂MnSi and Co₂FeSi, and we have no test of one spin's gap against measurement."}, "notes": ["HSE06 exaggerates a metal's splitting of the spins, and can make a half-metal of one that really has no such gap, or no moments.", "The calculation keeps the crystal's symmetry, so it could miss a gap that needs orbitals or charges to order, or atoms to pair.", "Spin–orbit coupling, which is left out, can open a gap in a partly filled 4d or 5d shell.", "An atomic sphere holds only a third to three quarters of a 4d or 5d ion's spin.", "The remaining notes are on the crystal's structure and ground state.", "r²SCAN+U can choose the wrong magnetic order, or give one to a crystal that really has none."], "caution": "The crystal's structure or ground state is in some doubt; see the notes after the results.", "structure": {"cell": {"a": 4.464, "c": 9.066}, "sites": [["Mn", "2a", 0, 0, 0], ["Rh", "4e", 0, 0, 0.3328], ["O", "4f", 0.3006, 0.3006, 0], ["O", "8j", 0.3073, 0.3073, 0.3381]], "relaxed_in": "r²SCAN+U (U = 1.7 eV on Mn)", "starting_structure": "a calculated one from the Alexandria database"}, "values": {"band_gap_eV": 0.0, "gap_of_one_spin_eV": 2.21, "sizes_of_the_largest_moments_within_atomic_spheres_μB": {"Mn": 2.64, "Rh": 0.49, "O": 0.16}}, "ground_state": {"method": "r²SCAN+U", "program": "dft", "energy_above_hull_meV_per_atom": 24, "band_gap_eV": 0.0, "magnetic_order": "ferrimagnetic"}, "notes_on_the_results": {"notes": ["The bands touch, cross or nearly do, so any gap is under 0.05 eV.", "The band edges aren't followed once the gap has closed, so how far the bands overlap or have crossed is unknown.", "It is a half-metal in HSE06: the minority spin has a gap of 2.21 eV, with the Fermi level about 0.7 eV above the gap's lower edge.", "In r²SCAN+U it isn't a half-metal.", "The remaining notes are on the crystal's structure and ground state.", "The crystal comes out as a metal with its U, which suits insulators: a U favours moments, and an order of charges or orbitals that would open a gap can be missed.", "The ground state leaves out spin–orbit coupling, which is strong on Rh, and can change or remove the moments, and with them the order and any gap."]}, "run_times": {"this_property": ["HSE06 single point with band energies, 2 runs (18 atoms, 72 k-points, bands at 10 k-points, spin-polarised): 63 to 64 s each on 16 vCPUs (AMD EPYC).", "PBEsol+U single point, 6 runs (18 atoms, 16 k-points, spin-polarised): 6 to 9 s each on 4 vCPUs (AMD EPYC), summing to 43 s.", "PBEsol+U search for the lowest filling of the orbitals (18 atoms, 16 k-points, spin-polarised, light settings): 10 s on 4 vCPUs (AMD EPYC).", "Together these used 37 vCPU-minutes."]}}